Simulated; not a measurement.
{"what": "Modifying a surface, as before an etch: added HCl, on bare amorphous Al₂O₃", "coverage": "8 HCl molecules in the cell, which is 7.2 per nm²", "series": "The coverage changes, through 1, 3, 6, 8, 11 and 16 in the cell.", "method": "Plane-wave PAW DFT in our DFT code, with a smooth cutoff centred on 570 eV, a Γ-centred 2×2 mesh, a dipole correction, and Gaussian smearing of 0.02 eV, extrapolated to zero. Slabs and gases were relaxed in r²SCAN+rVV10. RPBE, rev-vdW-DF2 and HSE06 are single points on the r²SCAN+rVV10 structures and lattice, and of those only rev-vdW-DF2 has dispersion. The cell keeps the untreated lattice, so a modified layer can be strained. Energies have no zero-point, thermal or spin–orbit terms, and none is a barrier. Each slab's energy had a search for lower electronic states, spin-polarised ones included (a lighter one in HSE06). Each gas is the lowest of a few shapes, in each functional's own lowest spin, which needn't be the measured ground state.", "starting_surface": "Al₃₆H₆O₅₇, over 110.9 Å². The slab was cut from a glass that the learned potential PET-MAD-S 1.6 quenched from the melt, and that r²SCAN+rVV10 relaxed to zero stress. Its lower part is held, and carries three split water molecules. That potential placed the water, and annealed the slab, and r²SCAN+rVV10 then chose among several forms. This is one patch of 1.1 nm² of one glass, whose sites differ from each other and from other patches'.", "search": "Basin hopping with short anneals, on the learned potentials PET-MAD-XS and PET-MAD-S (1.6), which have no spin, tried 14,109 structures, with the added atoms on the surface, in its bonds and beneath it. From the lowest, 200 more were tried on another learned potential. The lowest structures at a neighbouring coverage (after a further search) and with other added elements were also tried here, first on a learned potential. The structure shown was missed by this coverage's own search, and found by a further search from a neighbouring coverage's lowest. The surface's own atoms could move, but none was added or lost. A structure didn't count if a molecule had come off (but for a hydride that hydrogen bonds hold), if two like added atoms had bonded, if one lay among the held atoms, or if it stood over 6 Å above the starting top. DFT calculated 30 of them and relaxed 26, with PET-MAD-S choosing the optimiser's steps. The lowest in this cell needn't be the real surface's form, nor one that it can reach.", "known_errors": "This surface's values haven't been checked against measurements. On elemental metals, r²SCAN+rVV10 overbound 14 measured adatoms by a mean 12% of their bonds (0.41 eV), and RPBE erred by 5%. Against nine measured enthalpies of reactions among main-group gases, the bare electronic energies were off by a mean 2% (0.16 eV) in r²SCAN+rVV10, 8% in RPBE, 5% in rev-vdW-DF2 and 2% in HSE06. Against four of tungsten's fluorides, which also lack spin–orbit coupling, r²SCAN+rVV10 overbound by a mean 7% (0.9 eV). Removal energies haven't been checked against measurements, and aren't etch rates. They can jump by several eV between coverages, with how well the hole heals. Of about 1,600 whose remaining atoms another calculation also reached, a fifth were over 10% lower with the rest in its lowest known form. RPBE's removal energies can be far below the others'. In one test each on Si, TiN and HfO₂, relaxing the slabs in RPBE at its own volume raised them by 1, 5 and 19% (up to 0.65 eV), which closed under a fifth of that difference. A second search, twice as hard and from another seed, ended over 0.05 eV a cell above or below the first in 3 of 78 plain overlayers, and in 33 of 76 rebuilt layers. Those 33 differed by a median 3% of the mean reaction energy (0.04 eV), and four by over 10%. On the same structures and one k-point, VASP differed from our DFT code by a mean 0.7% in both 173 reaction energies (0.01 eV) and 100 removal energies (0.03 eV). Lower structures can still have been missed. A rebuilt layer's shift of levels depends on the structure that its search ended in, which all the methods share. In 76 such layers a second search moved it by a mean 22% (0.24 eV) in r²SCAN+rVV10, and by up to 2 eV, with a change of sign. It moved 78 plain overlayers' shifts by a mean 4%, and seven of those by 0.05 to 0.5 eV.", "lowest_structure_in_r²SCAN+rVV10": "Back bonds broken in the cell: 12. Added atoms that lie beneath a neighbour, other than H on N, O or a halogen: 0. Atoms other than H, N, O, S and halogens that lie over 1.2 Å from the starting places that they best match: 4 Al (up to 4.8 Å; 2 lifted by over 1.5 Å, and at most 3.4). Still whole: 0 of the 8 HCl. New bonds among the surface's own atoms: 12 Al–O.", "reaction_energies_eV (negative is downhill)": [{"reaction": "HCl(g) → HCl(surface, split or whole)", "mean_from_the_starting_surface": {"r²SCAN+rVV10": -1.46, "RPBE": -0.89, "rev-vdW-DF2": -1.3, "HSE06": -1.22}, "methods_on_its_sign": "they agree", "mean_from_6_to_8_in_the_cell": {"r²SCAN+rVV10": -1.07, "RPBE": -0.32, "rev-vdW-DF2": -0.92, "HSE06": -0.72}}], "taking_off_an_atom": {"about": "The energy to take one atom of the surface into the gas, alone or with ligands from within 5 Å. PET-MAD-S ranked up to 12 unlike atoms that have enough within that reach, mostly with only their own and the nearest others, and DFT relaxed what the easiest of those left behind. That had no further search, so each value is an upper bound on its reaction's energy in this cell. A lone atom was taken from a modified site. Bonds and moves are net changes, since a like atom can drop into the hole. Only these products were tried.", "from_this_surface": [{"leaves_as": "AlCl₃(g)", "its_unpaired_electrons_in_r²SCAN+rVV10": 0, "energy_eV": {"r²SCAN+rVV10": 2.87, "RPBE": 0.95, "rev-vdW-DF2": 2.45, "HSE06": 1.99}, "methods_on_the_sign": "they agree", "bonds_cut": {"Al–O": 2, "Al–Cl": 2}, "net_bonds_gained_by_the_rest": {"Al–O": 1}, "its_ligands": "It had 2 of its 3 ligands, and took 1 from other atoms.", "atoms_tried": 7, "largest_move_of_the_rest_Å": 1.78}, {"leaves_as": "H₂O(g)", "its_unpaired_electrons_in_r²SCAN+rVV10": 0, "energy_eV": {"r²SCAN+rVV10": 1.76, "RPBE": 1.3, "rev-vdW-DF2": 1.52, "HSE06": 1.65}, "methods_on_the_sign": "they agree", "bonds_cut": {"Al–O": 3, "O–H": 2}, "net_bonds_gained_by_the_rest": {"Al–O": 2}, "its_ligands": "It had none of its 2 ligands, and took 2 from other atoms.", "atoms_tried": 11, "largest_move_of_the_rest_Å": 2.46}]}, "the_modified_layer": {"about": "All in r²SCAN+rVV10, as means over each group. For the surface's own atoms, two numbers are the values before and after the modification. Bonds are judged by distance. A back bond joins two of the starting surface's atoms, other than H and terminal groups, and counts as broken once it's 25% longer or another atom has gone into it. ICOHP (more negative for a stronger covalent bond, and not a bond energy) and the bond order ICOBI come from our DFT code's own, still provisional projection, and compare only between bonds of the same elements. Bader's charges are left out where their basins are in doubt. Löwdin's depend on the projection, and show only trends.", "added_atoms": [{"atoms": "6 Cl, bonded to 1 Al", "height_over_those_Å": 1.04, "Bader_charge_e": -0.82, "Löwdin_charge_e": -0.3, "Cl–Al": {"length_Å": 2.131, "range_Å": [2.08, 2.23], "ICOHP_eV": -7.06, "ICOBI": 0.84}}, {"atoms": "2 Cl, bonded to 2 Al", "height_over_those_Å": 1.43, "Bader_charge_e": -0.84, "Löwdin_charge_e": -0.23, "Cl–Al": {"length_Å": 2.362, "range_Å": [2.22, 2.43], "ICOHP_eV": -4.23, "ICOBI": 0.48}}, {"atoms": "8 H, bonded to 1 O", "height_over_those_Å": 0.55, "Bader_charge_e": 0.62, "Löwdin_charge_e": 0.41, "H–O": {"length_Å": 0.973, "ICOHP_eV": -9.15, "ICOBI": 0.75}}], "lowest_and_highest_added_atom_over_the_starting_top_Å": [-3.33, 2.79], "mean_distance_to_the_nearest_like_added_atom_Å": {"Cl": 3.49, "H": 2.84}, "the_surface's_atoms": [{"atoms": "5 Al, bonded to 1 Cl of the added atoms", "rise_Å": 0.36, "Bader_charge_e": [2.58, 2.58], "change_of_Löwdin_charge_e": -0.13, "back_bonds_an_atom": {"before": 4.2, "kept": 3.8, "broken": 0.4, "new": {"O": 0.4}}, "kept_back_bonds": {"to": "O", "length_Å": [1.795, 1.85], "ICOHP_eV": [-5.91, -5.16], "ICOBI": [0.546, 0.461]}}, {"atoms": "1 lifted Al, bonded to 2 Cl of the added atoms", "rise_Å": 2.14, "Bader_charge_e": [2.56, 2.53], "change_of_Löwdin_charge_e": -0.29, "back_bonds_an_atom": {"before": 4.0, "kept": 0.0, "broken": 4.0, "new": {"O": 2.0}}}, {"atoms": "1 lifted Al, bonded to 3 Cl of the added atoms", "rise_Å": 3.4, "Bader_charge_e": [2.57, 2.5], "change_of_Löwdin_charge_e": -0.35, "back_bonds_an_atom": {"before": 4.0, "kept": 0.0, "broken": 4.0, "new": {"O": 1.0}}}, {"atoms": "7 O, bonded to 1 H of the added atoms", "rise_Å": -0.07, "Bader_charge_e": [-1.72, -1.51], "change_of_Löwdin_charge_e": 0.13, "back_bonds_an_atom": {"before": 2.7, "kept": 1.7, "broken": 1.0, "new": {"Al": 0.4}}, "kept_back_bonds": {"to": "Al", "length_Å": [1.788, 1.864], "ICOHP_eV": [-5.95, -5.17], "ICOBI": [0.548, 0.445]}}, {"atoms": "1 lifted O, bonded to 1 H of the added atoms", "rise_Å": 2.12, "Bader_charge_e": [-1.7, -1.54], "change_of_Löwdin_charge_e": 0.1, "back_bonds_an_atom": {"before": 2.0, "kept": 1.0, "broken": 1.0, "new": {"Al": 1.0}}, "kept_back_bonds": {"to": "Al", "length_Å": [1.726, 1.804], "ICOHP_eV": [-7.02, -5.43], "ICOBI": [0.684, 0.491]}}], "broken_back_bonds_in_the_cell": 12}, "levels_eV": {"about": "The edges are the highest filled and lowest empty levels on the mesh, from the vacuum over the top face. The whole slab's are often states of its untreated back, so the upper half's take only levels with a third or more of their weight above about the starting slab's middle, and can jump by 1 eV or more as a level crosses that share. They are a thin slab's, which may be surface states, and aren't the bulk's ionisation energy or electron affinity.", "edges": {"r²SCAN+rVV10": {"before": {"whole_slab": [-7.21, -2.87], "upper_half": [-7.21, -2.87]}, "after": {"whole_slab": [-8.08, -3.56], "upper_half": [-8.08, -2.67]}}, "HSE06": {"before": {"whole_slab": [-8.04, -2.64], "upper_half": [-8.04, -2.64]}, "after": {"whole_slab": [-8.73, -3.4], "upper_half": [-8.73, -2.6]}}}, "rise_of_the_vacuum_level_over_the_held_atoms'_potential": {"r²SCAN+rVV10": 0.89, "RPBE": 0.94, "rev-vdW-DF2": 0.82, "HSE06": 0.93}}, "other_structures": {"others_that_r²SCAN+rVV10_relaxed_to_within_0.01_to_0.2_eV_a_cell": 2, "some_with_other_sites_or_bonds (which needn't be the next lowest)": [{"r²SCAN+rVV10_energy_above_this_one_eV_a_cell": 0.6, "added_atoms": "8 H bonded to 1 O; 6 Cl bonded to 1 Al; 1 Cl bonded to 2 Al; 1 Cl bonded to 2 Al, with at least one of those over 0.6 Å above it. Broken bonds of the surface's own: 12. New ones: 10."}, {"r²SCAN+rVV10_energy_above_this_one_eV_a_cell": 0.87, "added_atoms": "8 H bonded to 1 O; 7 Cl bonded to 1 Al; 1 Cl bonded to 2 Al. Broken bonds of the surface's own: 16. New ones: 12."}, {"r²SCAN+rVV10_energy_above_this_one_eV_a_cell": 1.08, "added_atoms": "8 H bonded to 1 O; 5 Cl bonded to 1 Al; 2 Cl bonded to 1 Al, with at least one of those over 0.6 Å above it; 1 Cl bonded to 2 Al. Broken bonds of the surface's own: 9. New ones: 6."}]}, "structure": {"about": "Relaxed in r²SCAN+rVV10, in Cartesian Å, and without its 35 deepest atoms.", "cell": [[10.363, 0.0, 0.0], [-0.074, 10.699, 0.0], [0.0, 0.0, 30.0]], "added": ["Cl -0.02 7.16 14.88", "Cl 4.17 3.56 14.15", "Cl 7.16 5.80 13.77", "H 1.44 6.04 13.76", "Cl 0.53 3.32 13.69", "Cl 7.78 9.26 13.59", "Cl 3.90 8.46 13.16", "H 9.16 3.79 12.16", "Cl 3.95 0.74 11.66", "H 5.96 9.45 11.63", "Cl 10.06 0.66 11.63", "H 7.89 1.09 11.59", "H 0.61 5.26 11.54", "H 1.20 8.89 11.31", "H 0.98 3.19 10.78", "H 3.92 8.42 8.77"], "others": ["Al 8.71 7.37 13.54", "O 2.08 5.78 13.06", "Al 2.46 3.97 13.02", "Al 2.67 7.17 12.07", "O 9.07 6.77 11.93", "Al 7.67 5.72 11.41", "O 8.67 4.12 11.39", "O 1.18 7.92 11.38", "O 2.61 3.62 11.30", "O 7.04 1.46 11.29", "O 6.24 4.60 11.03", "O 3.57 6.22 10.88", "O 6.52 7.01 10.78", "O 6.15 9.64 10.70", "O 0.73 5.48 10.60", "Al 6.82 3.04 10.51", "Al 10.00 7.07 10.42", "Al 5.23 5.85 10.30", "Al 3.63 2.52 10.10", "Al 5.80 0.60 10.09", "Al 2.50 4.99 10.02", "O 0.41 3.00 10.00", "O 8.81 8.60 9.94", "Al 7.07 8.39 9.86", "O 5.38 2.29 9.78", "Al 0.66 1.22 9.70", "Al 9.46 4.16 9.63", "O 8.73 5.89 9.54", "O 1.06 10.17 9.48", "O 2.42 1.50 9.27", "O 8.02 3.13 9.19", "O 3.73 4.02 9.18", "Al 10.08 9.24 8.92", "O 0.34 7.55 8.77", "O 2.98 8.61 8.71", "O 4.53 10.60 8.65", "Al 2.70 10.51 8.64", "O 7.10 0.45 8.62", "O 5.26 5.91 8.59", "O 2.28 5.73 8.44", "O 9.83 1.23 8.28", "O 6.36 8.41 8.17", "Al 8.13 1.79 8.06", "Al 1.95 7.34 8.06", "O 10.01 4.55 7.87", "Al 8.87 5.93 7.70", "Al 5.93 10.13 7.68", "Al 4.01 4.95 7.60", "O 9.97 9.60 7.25", "Al 5.88 6.84 7.18", "O 7.27 5.50 7.12", "O 1.94 10.63 6.96", "Al 0.95 4.02 6.78", "Al 0.23 0.58 6.74", "O 4.10 6.63 6.67", "O 2.73 4.05 6.62", "O 7.60 2.53 6.50", "O 9.01 7.10 6.36", "O 1.59 7.61 6.33", "O 0.80 2.33 6.24", "O 5.13 4.17 6.17", "Al 10.31 8.27 6.16", "Al 6.88 4.15 6.11", "O 5.97 10.43 5.97"]}, "beyond_DFT": {"method": "The RPA is exact exchange and the random-phase approximation's correlation on PBEsol's orbitals, in our DFT code, as single points without spin on the r²SCAN+rVV10 structures, and rSE adds renormalised single excitations. The slabs have one shifted k-point, or 2×2 where that needed a large correction, and 10 Å or more of vacuum, and the response a cutoff of 200 eV, with our DFT code's own corrections for the mesh and that cutoff. A 2×2 mesh moved three such energies by at most 2%, and six with large corrections by 1 to 22% (about 0.02 eV at most). 400 eV moved three on Si(100) by about 1%. These values haven't been checked against measurements.", "k_mesh": "1×1", "reaction": "HCl(g) → HCl(surface, split or whole)", "mean_from_the_starting_surface_eV": {"RPA": -1.27, "RPA+rSE": -1.31}}, "run_times": ["r²SCAN+rVV10 relaxation of the starting surface in our DFT code, with other functionals' single points (99 atoms): 1,185 s on 16 vCPUs (Intel Xeon).", "r²SCAN+rVV10 relaxations of a gas in our DFT code, with other functionals' single points, 3 runs (2 to 4 atoms): 64 to 800 s each on 8 vCPUs (AMD EPYC).", "relaxations with the treatment undone, on the learned potential PET-MAD-S (1.6): 42 s on 16 vCPUs (Intel Xeon 6975P-C).", "HSE06 single points in our DFT code, from r²SCAN+rVV10's states (99 atoms): 407 s on 32 vCPUs (Intel Xeon).", "basin hopping on the learned potentials PET-MAD-XS and PET-MAD-S (1.6), 7 runs (115 atoms): 2,713 to 5,387 s each on 16 vCPUs (AMD EPYC).", "random changes to structures, with no calculation: 11 s on 4 vCPUs (Intel Xeon).", "relaxations with a learned potential, and not DFT, 7 runs (115 atoms): 2 to 28 s each on one shared H100.", "r²SCAN+rVV10 relaxations of a coverage's candidates in our DFT code, with other functionals' single points, 4 runs (115 atoms): 719 to 2,476 s each on 16 vCPUs (AMD EPYC, AMD EPYC 9755, Intel Xeon 6975P-C).", "r²SCAN+rVV10 relaxations of the surfaces that products leave behind, in our DFT code, with other functionals' single points (112 atoms): 1,273 s on 16 vCPUs (AMD EPYC 9755).", "HSE06 single points in our DFT code, from r²SCAN+rVV10's states (115 atoms): 77 s on one H100.", "the RPA on PBEsol's orbitals, in our DFT code, 3 runs (2 to 115 atoms): 12 to 61 s each on one H100."]}